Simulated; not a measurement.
{"formula": "Sc4Se3S", "space_group": "Cmmm", "property": "optical response and colour of a metal", "method": {"name": "r²SCAN", "program": "dft", "known_error": "In our tests on 21 metals, its reflectance near 633 nm missed the measured one by 4 percentage points in the median, but by 19 to 28 in copper, TiN and AuAl₂, and in an earlier test by 38 in VN."}, "notes": ["The spectrum is that of independent particles, without local fields or spin–orbit coupling. The free electrons' damping isn't calculated, but taken as 0.1 eV. The transitions between bands are smeared by 0.1 eV, and their lifetimes, which would smooth peaks and dips, are left out.", "A reflectance is a flat surface's at normal incidence, and the colour is that of its mirror reflection in daylight. They and ε are means over polarisations. The film is free-standing and has that mean ε, and the sunlight is AM1.5G. The sphere is far smaller than the wavelength, and a value for a range is a mean over photon energy. The dip is the lowest clear local minimum from 390 to 750 nm, and its place is only rough.", "The lowest plasmon is taken as the first energy at which ε₁ rises through zero with an ε₂ under 2, or under 5 if that zero is sharp. The strongest peak of energy loss can lie far higher."], "structure": {"cell": {"a": 7.668, "b": 10.813, "c": 3.807}, "sites": [["Sc", "4g", 0.2251, 0, 0], ["Sc", "4j", 0, 0.2347, 0.5], ["Se", "2c", 0.5, 0, 0.5], ["Se", "4e", 0.25, 0.25, 0], ["S", "2d", 0, 0, 0.5]], "relaxed_in": "r²SCAN", "starting_structure": "a calculated one from the Alexandria database"}, "values": {"unscreened_plasma_energy_of_free_electrons_eV": 3.59, "least_unscreened_plasma_energy_over_polarisations_eV": 2.92, "polarisation_of_plasmon_and_onset": "along c", "lowest_plasmon_eV": 2.56, "interband_onset_eV": null, "width_of_clear_window_above_plasmon_eV": 0.0, "reflectance_percent": {"450 nm": 9, "550 nm": 50, "633 nm": 60, "650 nm": 61}, "permittivity_at_633_nm": {"ε1": -5.4, "ε2": 6.0}, "dip_in_reflectance": {"wavelength_nm": 440, "reflectance_percent": 9}, "interband_ε2": {"0.5 eV": 15, "0.75 eV": 36, "1 eV": 31, "1.25 eV": 17, "1.5 eV": 11, "2 eV": 5.4, "3 eV": 1.8, "5 eV": 8.3}, "plasmonic_quality_−ε1/ε2_at_633_nm": 0.91, "colour_CIELAB": {"L*": 75, "a*": -3, "b*": 54, "C*": 54}, "sunlight_absorbed_by_an_opaque_piece_percent": 44, "daylight_through_a_10_nm_film_percent": 65, "width_of_hyperbolic_range_eV": 0.0, "absorption_of_a_small_sphere_in_water_um2_per_um3": {"400 to 700 nm": 36, "700 to 1350 nm": 8.2}, "mean_interband_ε2_from_800_to_2500_nm": 23}, "ground_state": {"method": "r²SCAN", "program": "dft", "energy_above_hull_meV_per_atom": 36, "magnetic_order": "none"}, "notes_on_the_results": {"notes": ["The free electrons' plasma energy is 3.59 eV (2.9 along a, 3.4 along b and 4.3 along c). The plasmon is given for light polarised along c, where the crystal conducts best. With the transitions between bands, the lowest plasmon lies at 2.56 eV, where that polarisation's ε₁ rises through zero and ε₂, with the free electrons' part, is 1.6. By axis, the lowest plasmons are: none under 8 eV (a zero at 0.53 eV is too damped) along a, 2.62 eV (a zero at 0.58 eV is too damped) along b and 2.56 eV along c.", "Up to 8 eV, the mean ε₂ of the transitions between bands has local peaks of 41 at 0.8 eV and 8.4 at 5.0 eV. For light polarised along c, the ε₂ of the transitions between bands is already over 1 at 0.3 eV, the lowest energy that is looked at, so no onset is given. It is over 1 at the plasmon, so no clear window, in which it would stay under 1, opens there.", "At 633 nm, depending on the polarisation, it reflects 60% along a, 62% along b and 59% along c, a contrast of 3 points.", "Between 0.5 and 5 eV, a small sphere of it in water absorbs with its most prominent peak at 2.32 eV, where its cross-section for each volume is 66 μm² per μm³ and ε is −1.8 + 2.4i for the polarisation that absorbs most. The sphere's plasmon needs ε₁ near −3.5 and a small ε₂.", "From 0.54 eV to 0.86 eV, ε₁ is negative for one polarisation and positive for another, and that is the widest of several such stretches. But to count as hyperbolic it has to be larger in size than ε₂ in both, and no such range is 0.05 eV wide. Within that stretch it comes nearest at 0.64 eV, where ε is 17 + 30i along a, 14 + 31i along b and −53 + 19i along c."]}, "run_times": {"this_property": ["r²SCAN single point with independent-particle optics (8 atoms, 384 k-points, 66 empty bands): 65 min on 4 vCPUs (Intel Xeon)."]}}